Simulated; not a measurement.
{"formula": "Nd3SnN", "space_group": "Pm-3m", "property": "Mössbauer parameters", "of": {"nucleus": "119Sn"}, "method": {"name": "r²SCAN+rVV10", "program": "our DFT code", "known_error": "In our tests its isomer shifts missed 27 measured ones by 0.12 mm/s on average, and its splittings were typically a quarter off, and too large for tin(II)."}, "notes": ["The parameters are for atoms at rest. Velocities are for the γ ray of 23.87 keV.", "The isomer shift is against CaSnO₃ or SnO₂, from the density at the nucleus by a straight line that is fitted to the measured shifts of 27 sites. How well it ranks similar crystals hasn't been tested. Any hyperfine field from the 4f moments of Nd is left out.", "The values leave out spin–orbit coupling.", "The remaining notes are on the crystal's structure and ground state.", "Nd is calculated as trivalent, with its 4f electrons held in the core, so their moment and levels are left out. Its PAW file is pslibrary's, regenerated with an added f projector that was set by agreement with VASP.", "The ground state's values with spin–orbit coupling are our DFT code's without it, plus the changes that VASP finds in r²SCAN, since our DFT code can't add it with our PAW files that hold 4f electrons in the core."], "values": {"sites": {"Sn": {"isomer_shift_mm_per_s": 1.7, "quadrupole_splitting_mm_per_s": 0}}}, "structure": {"cell": {"a": 4.982}, "sites": [["Nd", "3c", 0, 0.5, 0.5], ["Sn", "1a", 0, 0, 0], ["N", "1b", 0.5, 0.5, 0.5]], "relaxed_in": "r²SCAN+rVV10", "starting_structure": "a calculated one from the Materials Project"}, "ground_state": {"method": "r²SCAN+rVV10", "program": "our DFT code", "energy_above_hull_meV_per_atom": 0, "magnetic_order_without_4f_moments": "none"}, "notes_on_the_results": {"notes": ["By Löwdin's projections, Sn's valence shell holds 1.38 s and 3.15 p electrons. These counts move charge from anions to cations, so they compare only between sites with like neighbours, and to about 0.03 electron. In a few test crystals an s electron was worth about +3.6 mm/s of shift, and a p electron −0.4."]}, "run_times": {"this_property": ["Our DFT code, r²SCAN+rVV10 single point with electric field gradients, 2 runs (5 atoms): 9 s (1,458 k-points) and 13 s (3,456 k-points) on 4 vCPUs (AMD EPYC).", "Our DFT code, r²SCAN+rVV10 single point (5 atoms, 686 k-points): 8 s on 4 vCPUs (AMD EPYC).", "Together these used 2.0 vCPU-minutes."]}}